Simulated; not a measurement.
{"material": "amorphous SiO₂/largely crystalline HfO₂ with an oxide layer of 75% La and 25% P", "family": "dipole layers between amorphous silica and largely crystalline hafnia", "design": {"dopant": "La", "codopant": "P", "share": 25}, "added_cations_1e14_per_cm2": {"La": 5.44, "P": 1.81}, "method": "Learned potentials made this structure. NEP89 quenched the two films, and PET-MAD relaxed them, and then, with every mass set to 25 u, melted the middle of the stack at 5000 K, held it at 3200 K for 4.5 ps, cooled it to 1400 K in 9 ps and then to 100 K, and relaxed it. r²SCAN at 500 eV (PAW, Γ point, dipole correction) then relaxed it for up to 12 steps, towards 0.12 eV/Å. Atoms tagged 0 stayed where the potentials put them, and those tagged 2 moved as one body. The undoped stacks' and crystalline oxides' values were calculated beforehand in the DFT code, with the same PAW files. A threshold shift is the vacuum step of a blank, which is the same stack with a layer of HfO₂, less this stack's. In trials with P alone, no chain of bonds joined the silica to the hafnia in 3 of 16 cells. The shift of such a cell is that of two separate faces with the oxide between them, and not of a bonded gate stack.", "check_against_measurements": "This method missed its check: for six elements, differences between mean shifts were 0.32 V off, where 0.25 was allowed and predicting no change gives 0.44. That supports a large change's direction, and not its size. The other quantities are unchecked. No measured shift was compared for P.", "limits": "There is no silicon channel, gate metal or fixed charge, and the layer was put at the interface by hand. The potentials have no explicit long-range electrostatics. PET-MAD's energies favour large dipoles more than r²SCAN's do, so it probably exaggerates differences between layers. The slab's free faces can set its gap. The melt's height is fixed by an assumed volume for each oxide, which the added thickness mostly repeats.", "note": "This is one small glass. Its step scatters from glass to glass by 0.6 to 1.2 V, depending on the layer, so only the mean of many is a prediction. A state's shares are as the DFT code divides it among the atoms, and another division would give other shares.", "zero_of_the_shifts": "The blank only adds HfO₂ to HfO₂, which should shift nothing, yet its vacuum step lies 0.26 ± 0.05 V from that of the stack with no layer, for an unknown cause. So the zero of these shifts is unsure by about that much, and those from the blank were mostly more negative than the measured ones.", "threshold_shift_of_all_cells_V": {"mean": -0.515, "standard_error": 0.074, "cells": 128, "mean_from_the_stack_with_no_layer": -0.25}, "r2SCAN": {"vacuum_step_hafnia_less_silica_eV": -0.473, "slab_gap_eV": 4.138, "highest_filled_state_shares": {"O": 0.93, "Si": 0.0, "Hf": 0.01, "La": 0.05, "P": 0.0}, "lowest_empty_state_shares": {"O": 0.68, "Si": 0.25, "Hf": 0.01, "La": 0.05, "P": 0.0}, "threshold_shift_V": -0.698, "largest_force_left_eV_per_angstrom": 1.509, "dopants": {"La": {"effective_coordination_number": 4.51, "oxygen_bond_angstrom": 2.372, "share_of_its_oxygens_on_Si": 0.17, "share_of_its_oxygens_on_Hf": 0.56}, "P": {"effective_coordination_number": 3.96, "oxygen_bond_angstrom": 1.546, "share_of_its_oxygens_on_Si": 0.0, "share_of_its_oxygens_on_Hf": 0.62}}, "Si_O_Si_bridges": 47, "oxygens_on_one_Si": 2, "O_O_bonds": 0}, "structure_from_the_learned_potentials": {"cell_angstrom": [10.5, 10.5, 30.0], "elements": "O O O O O Si Si O O O O O O O Si O O Si O O O Si Si Si Si O O Si O O O Si O Si O O O O O O O Si O O O Si O Si O O Si Si O O Si O Si O O Si Si O O O Si O Si O O Si O Si Hf Hf Hf Hf Hf O O O O Hf O O Hf O Hf Hf Hf O O O O Hf O Hf O O O O O O O O O O O O O O O Hf Hf O Hf O Hf O O O Hf O Hf O O O O Hf O Hf O Hf Hf Hf O O O O O O O O O Hf La O La O La O O La O P O O O P O La O O O O O La", "tags": "1110111100111110000111101000101100000110110110000100000100101100011000012121212121222121221112221112222122112112122122121111221111112122122122111111111111111111111111", "positions_angstrom": [[3.306, 8.512, 12.858], [2.429, 7.498, 10.555], [2.04, 4.561, 10.297], [6.349, 4.383, 5.969], [6.895, 9.07, 9.35], [3.226, 7.156, 11.92], [1.88, 4.438, 11.92], [4.778, 6.854, 11.618], [3.03, 7.819, 6.322], [0.044, 4.913, 8.7], [10.481, 0.434, 9.913], [3.305, 6.509, 17.153], [8.097, 0.277, 10.952], [6.778, 5.289, 11.863], [2.685, 10.06, 12.482], [4.617, 9.996, 6.49], [5.6, 1.878, 5.976], [1.66, 4.864, 8.756], [2.139, 3.711, 7.724], [2.466, 5.852, 12.547], [7.228, 8.024, 11.669], [6.761, 3.641, 11.747], [2.466, 8.859, 9.66], [7.954, 4.515, 6.234], [6.314, 6.69, 11.198], [3.749, 8.804, 8.67], [10.024, 2.492, 7.655], [2.183, 3.877, 6.103], [6.554, 3.104, 10.196], [4.959, 3.397, 8.049], [1.524, 10.25, 13.54], [9.734, 3.007, 12.967], [3.728, 3.622, 5.673], [8.817, 10.15, 6.37], [9.662, 0.844, 5.638], [1.021, 2.878, 5.508], [1.15, 9.013, 8.668], [5.472, 2.953, 12.507], [6.456, 6.524, 9.595], [2.187, 6.271, 8.161], [0.359, 4.148, 12.453], [4.09, 2.241, 11.957], [5.723, 0.973, 8.448], [9.352, 8.599, 10.184], [2.494, 9.995, 10.836], [6.803, 7.678, 8.52], [1.872, 5.429, 5.694], [10.202, 9.527, 9.152], [5.679, 7.827, 7.352], [3.814, 0.783, 12.654], [5.149, 3.364, 6.421], [10.038, 2.383, 6.027], [9.385, 9.998, 7.871], [8.171, 4.303, 7.849], [5.798, 0.552, 6.866], [4.21, 2.094, 10.335], [9.48, 3.697, 8.597], [8.848, 3.365, 5.487], [10.055, 1.666, 12.114], [4.233, 8.568, 7.156], [7.878, 9.175, 10.634], [9.182, 2.796, 9.95], [7.244, 10.468, 6.486], [8.555, 5.945, 5.717], [9.135, 7.288, 6.436], [2.848, 3.21, 12.372], [5.396, 2.381, 9.253], [8.223, 7.359, 7.795], [0.26, 7.228, 6.614], [1.817, 6.752, 6.65], [8.934, 8.699, 5.635], [9.404, 1.326, 10.692], [0.996, 1.476, 24.076], [5.403, 5.101, 20.543], [3.59, 3.227, 22.992], [0.071, 8.492, 20.325], [8.838, 6.726, 22.968], [3.842, 3.161, 20.769], [2.474, 4.975, 22.696], [6.492, 6.748, 20.527], [7.719, 4.977, 22.684], [2.697, 3.294, 19.017], [4.961, 3.231, 24.465], [7.403, 10.221, 24.502], [6.255, 1.475, 24.088], [9.161, 10.255, 20.818], [3.591, 6.728, 22.989], [4.923, 5.114, 16.879], [8.836, 10.226, 22.967], [2.147, 3.224, 24.513], [9.616, 5.645, 18.552], [9.14, 6.729, 20.823], [4.328, 4.968, 18.928], [6.256, 4.976, 24.085], [10.205, 3.226, 24.443], [1.0, 4.974, 24.078], [1.702, 1.527, 18.746], [4.246, 1.391, 18.68], [2.896, 10.199, 16.804], [5.0, 1.483, 22.506], [5.001, 8.477, 22.505], [7.404, 6.727, 24.499], [2.146, 6.727, 24.505], [4.074, 8.532, 18.888], [7.72, 8.476, 22.681], [10.247, 1.48, 22.487], [1.591, 7.753, 15.364], [6.39, 3.205, 21.125], [10.248, 8.48, 22.488], [6.424, 8.972, 15.494], [9.487, 1.09, 18.547], [6.257, 8.474, 24.083], [7.923, 6.807, 18.981], [7.404, 3.228, 24.501], [0.999, 8.478, 24.076], [3.97, 6.716, 20.84], [3.589, 10.23, 22.988], [4.96, 10.23, 24.46], [6.803, 8.542, 18.873], [2.145, 10.227, 24.509], [2.712, 10.175, 18.863], [7.094, 2.005, 19.189], [5.188, 1.422, 20.437], [3.905, 10.296, 20.789], [10.206, 6.728, 24.443], [4.96, 6.728, 24.465], [0.951, 3.285, 20.368], [5.408, 8.554, 20.363], [9.234, 8.538, 18.82], [2.803, 6.828, 19.1], [1.668, 5.079, 18.781], [0.116, 5.181, 20.25], [8.837, 3.227, 22.968], [0.116, 1.395, 20.158], [2.472, 1.479, 22.693], [10.248, 4.975, 22.49], [8.601, 10.403, 15.428], [2.475, 8.48, 22.695], [4.998, 4.981, 22.505], [1.245, 6.794, 20.609], [10.204, 10.232, 24.442], [7.719, 1.476, 22.69], [1.21, 10.198, 20.403], [7.989, 10.23, 19.064], [3.78, 8.126, 15.613], [6.383, 0.974, 15.014], [8.226, 2.78, 16.194], [9.786, 2.705, 14.518], [0.404, 9.592, 15.539], [8.903, 3.142, 20.667], [5.124, 6.188, 15.208], [0.348, 6.001, 16.457], [7.249, 4.553, 19.362], [7.107, 10.325, 15.747], [9.455, 7.655, 15.964], [3.331, 3.52, 17.028], [6.646, 6.191, 17.461], [7.501, 3.207, 20.036], [1.516, 8.398, 18.659], [7.502, 6.686, 15.257], [6.463, 10.354, 20.506], [5.994, 3.455, 16.394], [8.153, 3.327, 12.518], [6.949, 0.241, 17.256], [8.848, 4.926, 15.788], [4.437, 1.652, 16.331]]}, "structure_after_r2SCAN": {"cell_angstrom": [10.5, 10.5, 30.0], "elements": "O O O O O Si Si O O O O O O O Si O O Si O O O Si Si Si Si O O Si O O O Si O Si O O O O O O O Si O O O Si O Si O O Si Si O O Si O Si O O Si Si O O O Si O Si O O Si O Si Hf Hf Hf Hf Hf O O O O Hf O O Hf O Hf Hf Hf O O O O Hf O Hf O O O O O O O O O O O O O O O Hf Hf O Hf O Hf O O O Hf O Hf O O O O Hf O Hf O Hf Hf Hf O O O O O O O O O Hf La O La O La O O La O P O O O P O La O O O O O La", "tags": "1110111100111110000111101000101100000110110110000100000100101100011000012121212121222121221112221112222122112112122122121111221111112122122122111111111111111111111111", "positions_angstrom": [[3.365, 8.66, 12.678], [2.364, 7.553, 10.551], [2.127, 4.632, 10.277], [6.349, 4.383, 5.969], [6.904, 9.067, 9.352], [3.221, 7.22, 11.879], [1.909, 4.528, 11.891], [4.729, 6.821, 11.491], [3.03, 7.819, 6.322], [0.044, 4.913, 8.7], [10.489, 0.435, 9.892], [3.75, 7.007, 16.486], [8.116, 0.286, 10.942], [6.821, 5.299, 11.794], [2.682, 10.189, 12.35], [4.617, 9.996, 6.49], [5.6, 1.878, 5.976], [1.66, 4.864, 8.756], [2.139, 3.711, 7.724], [2.454, 5.94, 12.569], [7.197, 8.012, 11.65], [6.805, 3.655, 11.722], [2.461, 8.891, 9.638], [7.954, 4.515, 6.234], [6.278, 6.68, 11.153], [3.749, 8.804, 8.67], [10.024, 2.492, 7.655], [2.183, 3.877, 6.103], [6.57, 3.08, 10.178], [4.959, 3.397, 8.049], [1.526, 10.429, 13.36], [9.812, 3.071, 12.886], [3.728, 3.622, 5.673], [8.817, 10.15, 6.37], [9.662, 0.844, 5.638], [1.021, 2.878, 5.508], [1.15, 9.013, 8.668], [5.443, 3.037, 12.446], [6.438, 6.504, 9.554], [2.187, 6.271, 8.161], [0.379, 4.254, 12.348], [4.085, 2.324, 11.864], [5.723, 0.973, 8.448], [9.355, 8.597, 10.186], [2.539, 10.114, 10.713], [6.803, 7.678, 8.52], [1.872, 5.429, 5.694], [10.202, 9.527, 9.152], [5.679, 7.827, 7.352], [3.879, 0.868, 12.584], [5.149, 3.364, 6.421], [10.038, 2.383, 6.027], [9.385, 9.998, 7.871], [8.171, 4.303, 7.849], [5.798, 0.552, 6.866], [4.162, 2.165, 10.26], [9.48, 3.697, 8.597], [8.848, 3.365, 5.487], [10.156, 1.74, 12.034], [4.233, 8.568, 7.156], [7.887, 9.185, 10.643], [9.165, 2.787, 9.92], [7.244, 10.468, 6.486], [8.555, 5.945, 5.717], [9.135, 7.288, 6.436], [2.863, 3.283, 12.35], [5.411, 2.386, 9.237], [8.223, 7.359, 7.795], [0.26, 7.228, 6.614], [1.817, 6.752, 6.65], [8.934, 8.699, 5.635], [9.424, 1.331, 10.682], [1.532, 2.086, 23.247], [5.981, 5.739, 19.686], [4.127, 3.836, 22.162], [0.606, 9.154, 19.564], [9.375, 7.336, 22.139], [4.322, 3.687, 19.999], [3.01, 5.585, 21.866], [7.054, 7.369, 19.543], [8.255, 5.587, 21.854], [3.199, 3.919, 18.242], [5.497, 3.84, 23.635], [7.94, 10.83, 23.672], [6.792, 2.085, 23.258], [9.702, 10.864, 20.04], [4.128, 7.338, 22.159], [5.266, 5.643, 16.063], [9.373, 10.836, 22.138], [2.684, 3.834, 23.683], [10.118, 5.973, 17.766], [9.675, 7.375, 19.926], [4.91, 5.318, 18.124], [6.792, 5.586, 23.255], [10.742, 3.836, 23.614], [1.536, 5.584, 23.249], [2.213, 2.149, 17.989], [4.76, 2.019, 17.836], [3.394, 10.85, 16.082], [5.537, 2.092, 21.677], [5.537, 9.086, 21.675], [7.941, 7.336, 23.67], [2.682, 7.336, 23.676], [4.596, 9.142, 18.034], [8.256, 9.086, 21.851], [10.784, 2.09, 21.657], [1.585, 8.184, 15.081], [6.909, 3.797, 20.294], [10.785, 9.09, 21.659], [6.442, 9.477, 15.008], [10.042, 1.73, 17.81], [6.793, 9.084, 23.254], [8.549, 7.433, 17.896], [7.94, 3.837, 23.672], [1.536, 9.087, 23.246], [4.529, 7.31, 19.989], [4.125, 10.839, 22.158], [5.496, 10.839, 23.63], [7.373, 9.189, 17.978], [2.681, 10.837, 23.679], [3.248, 10.856, 18.137], [7.63, 2.626, 18.329], [5.678, 2.049, 19.602], [4.438, 10.916, 19.961], [10.743, 7.337, 23.613], [5.496, 7.338, 23.635], [1.483, 3.915, 19.616], [5.986, 9.142, 19.471], [9.856, 9.283, 18.012], [3.246, 7.502, 18.372], [2.197, 5.718, 18.058], [0.636, 5.796, 19.474], [9.373, 3.837, 22.139], [0.658, 2.034, 19.402], [3.009, 2.088, 21.864], [10.784, 5.584, 21.661], [8.716, 10.044, 14.049], [3.011, 9.09, 21.866], [5.535, 5.591, 21.676], [1.762, 7.44, 19.853], [10.74, 10.842, 23.612], [8.256, 2.086, 21.86], [1.766, 10.84, 19.683], [8.539, 10.865, 18.294], [4.032, 8.747, 15.15], [6.846, 1.375, 14.321], [8.395, 3.426, 15.782], [9.993, 2.747, 14.419], [0.293, 9.908, 15.41], [9.417, 3.691, 19.86], [5.432, 6.766, 14.428], [0.673, 6.222, 15.676], [7.816, 5.131, 18.533], [7.504, 10.62, 14.863], [9.422, 7.84, 15.951], [3.618, 4.115, 16.187], [7.019, 6.64, 16.651], [8.025, 3.806, 19.23], [2.038, 9.091, 17.902], [7.763, 7.258, 14.491], [6.977, 10.974, 19.667], [6.225, 3.972, 15.441], [8.203, 3.318, 12.451], [8.111, 0.647, 16.266], [9.143, 5.368, 14.824], [4.626, 2.234, 15.356]]}, "run_times": ["melt and quench of 2 cells with the learned potential PET-MAD, 64 runs (166 atoms): 2,518 to 6,995 s each on 4 vCPUs (AMD EPYC, Intel Xeon).", "r²SCAN relaxation, 128 runs (166 atoms): 120 to 967 s each on 16 vCPUs (AMD EPYC, Intel Xeon).", "HSE06 single point, 4 runs (166 atoms): 465 to 1,938 s each on 16 vCPUs (AMD EPYC, Intel Xeon)."]}